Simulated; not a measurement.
{"formula": "ThNiSn", "space_group": "F-43m", "property": "surface energy and band edges", "of": {"face": "(1 0 0)", "terminations": ["ThSn, with Ni at 1.64 Å beneath it as cut", "Ni, with ThSn at 1.64 Å beneath it as cut"]}, "method": {"name": "r²SCAN on a slab, with HSE06 for the band edges that are marked so", "program": "dft", "known_error": "In our tests on ten faces, ionisation energies were on average 0.4 eV off in HSE06 and 0.8 in r²SCAN, and up to 1.1 and 1.7 too low (MgO), and seven faces' affinities 0.3 and 0.4 eV off on average, and up to 0.9 and 1.2; the surface energy is untested."}, "notes": ["The slab has no spin, so any moment that Ni would take up at the face is left out.", "The band edges given are the crystal's own.", "The surface stress is rough: in our test on one face of a metal, it went from 0.8 to 1.9 N/m with the mesh and the thickness.", "The cut breaks 9.3 Ni–Sn (2.84 Å), 9.3 Th–Ni (2.84 Å) and 9.3 Th–Sn (3.28 Å) bonds per nm², for the two new faces together.", "The slab's two sides differ, so its energy and stress are their means, and any pair of numbers is in the order of the terminations.", "The slab is bare and stoichiometric. A learned potential (PET-OMat) chose its cut and starting positions, from which r²SCAN relaxed it, with its middle held. A reconstruction may have been missed.", "The remaining notes are on the crystal's structure and ground state.", "The ground state's two gaps alone don't show whether spin–orbit coupling has inverted the bands.", "In an intermetallic compound, boride, carbide or silicide of a transition metal, the gap in r²SCAN can be too wide as well as too narrow.", "With spin–orbit coupling a gap in r²SCAN is usually too narrow, unless the bands are inverted, so it needn't be nearer the real one than the gap without."], "caution": "Some of these results are doubtful; see the notes after them.", "structure": {"cell": {"a": 6.561}, "sites": [["Th", "4a", 0, 0, 0], ["Ni", "4c", 0.25, 0.25, 0.25], ["Sn", "4b", 0.5, 0.5, 0.5]], "relaxed_in": "r²SCAN", "starting_structure": "a measured one from the Crystallography Open Database", "slab": {"atoms": 21, "thickness_A": 23.0, "surface_cell": {"a": 4.64, "b": 4.64, "gamma": 90.0}}}, "values": {"mean_surface_energy_J_per_m2": 1.32, "ionisation_energy_eV": [3.81, 4.11], "electron_affinity_eV": [3.36, 3.66], "ionisation_energy_hse06_eV": [4.02, 4.21], "electron_affinity_hse06_eV": [3.46, 3.65], "work_function_eV": [3.34, 3.64], "mean_tensile_surface_stress_averaged_over_directions_N_per_m": 0.2, "outer_atoms_move_out_from_slab_middle_A": [{"Th": -0.06, "Sn": -0.01}, {"Ni": -0.58}]}, "ground_state": {"method": "r²SCAN", "program": "dft", "energy_above_hull_meV_per_atom": 0, "magnetic_order": "none"}, "notes_on_the_results": {"notes": ["The slab has next to no gap, because its faces have states of their own or charge passes between them. Moments or a larger reconstruction could open a gap and lower the energy.", "HSE06 was run on a mesh that is coarse for a slab with no gap, so its band edges are less sure.", "The values leave out spin–orbit coupling, which takes the crystal's gap from 0.45 to 0.15 eV, and can move both band edges. If it inverts the bands, the real face may have states that cross the gap.", "Another cut of this face gives 1.29 J/m².", "The remaining notes are on the crystal's structure and ground state.", "Learned potentials relaxed some other structures of this formula and put them higher, and DFT didn't calculate them, so one may still be lower."]}, "run_times": {"this_property": ["The learned potential PET-OMat, first guess at the structure, which DFT may not use (3 atoms): 7 s on 4 vCPUs (Intel Xeon).", "The learned potential PET-OMat, screening and relaxations of candidate slabs, 3 runs (at most 128 atoms): from 22 s (1 face) to 72 s (8 faces) on 16 vCPUs, summing to 2.2 min.", "r²SCAN single point, 11 runs: from 18 s (12 atoms, 16 k-points, cell with vacuum) to 2.1 min (21 atoms, 49 k-points, cell with vacuum) on 4 vCPUs (Intel Xeon), summing to 13 min.", "r²SCAN single point, 4 runs (cell with vacuum): from 33 s (42 atoms, 25 k-points) to 73 s (21 atoms, 108 k-points) on 16 vCPUs, summing to 3.7 min.", "r²SCAN single point, 4 runs: from 10 s (3 atoms, 539 k-points) to 90 s (3 atoms, 3,024 k-points) on 4 vCPUs, summing to 2.2 min.", "r²SCAN single point (30 atoms, 25 k-points, cell with vacuum): 24 s on 16 vCPUs (Intel Xeon).", "r²SCAN relaxation in a fixed cell (15 atoms, 25 k-points, cell with vacuum, 5 steps): 49 s on 4 vCPUs (Intel Xeon Platinum 8259CL).", "r²SCAN relaxation in a fixed cell (30 atoms, 16 k-points, cell with vacuum, 5 steps): 40 s on 16 vCPUs (Intel Xeon).", "r²SCAN relaxation in a fixed cell, 6 runs (cell with vacuum): from 20 s (21 atoms, 20 k-points, 6 steps) to 63 s (30 atoms, 48 k-points, 4 steps) on 16 vCPUs, summing to 3.3 min.", "r²SCAN relaxation in a fixed cell (12 atoms, 25 k-points, cell with vacuum, 5 steps): 45 s on 4 vCPUs (Intel Xeon).", "r²SCAN single point with band energies, 4 runs (cell with vacuum): from 20 s (18 atoms, 49 k-points, bands at 12 k-points) to 96 s (30 atoms, 108 k-points, bands at 22 k-points) on 16 vCPUs, summing to 3.4 min.", "r²SCAN single point with band energies, 2 runs (3 atoms, bands at 1 k-point): 9 s (7×7×7 k-mesh) and 10 s (6×6×6 k-mesh) on 4 vCPUs (Intel Xeon).", "HSE06 single point, 5 runs: from 7 s (3 atoms, 6×6×6 k-mesh) to 1.7 min (30 atoms, 9 k-points, cell with vacuum) on 16 vCPUs (AMD EPYC), summing to 4.2 min.", "HSE06 single point with band energies (3 atoms, 6×6×6 k-mesh, bands at 1 k-point): 12 s on 16 vCPUs (AMD EPYC).", "Together these used 6.0 vCPU-hours.", "These runs were for 4 cuts of its faces together."]}}